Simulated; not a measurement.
{"formula": "Ba2CrPaS6", "space_group": "P2_1/c", "property": "electric field gradients and quadrupole couplings", "method": {"name": "r²SCAN", "program": "dft", "known_error": "In our tests on 74 crystals, none a known magnet or with a U, 83 quadrupole couplings lay typically 10% from the measured ones, but small ones can be far off, and in four salts with nearly degenerate d orbitals Fe's Mössbauer splittings were mostly 1.6 to 3 times too large."}, "notes": ["The gradients are for atoms at rest. Vzz is the tensor's principal value of largest size. A coupling is the size of eQVzz/h, for the isotope's tabulated quadrupole moment Q (Stone, IAEA, INDC(NDS)-0833, 2021). A site's number counts its element's sites in the structure's order.", "Spin–orbit coupling is left out, which can move the gradients at and beside Pa. In our tests it moved some heavy elements' by next to nothing, and Bi's in Bi₂Se₃ by over half.", "The gradients are those of the magnetic state, whose order, uneven filling of the orbitals or slight distortion can give a site a gradient or an asymmetry that the structure's symmetry forbids. Where it makes a site's atoms differ, the largest is given. An NQR line leaves out the hyperfine field of that order, which would split it.", "The remaining notes are on the crystal's structure and ground state.", "Few compounds of Pa have been made, so a missing competing phase is likelier than usual.", "r²SCAN can choose the wrong magnetic order, or give one to a crystal that really has none."], "caution": "Some of these results are doubtful; see the notes after them.", "values": {"sites": {"Ba": {"Vzz_1e21_V_per_m2": -3.57, "asymmetry": 0.84, "isotope": "137Ba", "quadrupole_coupling_size_MHz": 20.4, "highest_NQR_line_MHz": 11.3}, "Cr": {"Vzz_1e21_V_per_m2": 0.068, "asymmetry": 0.96, "isotope": "53Cr", "quadrupole_coupling_size_MHz": 0.246, "highest_NQR_line_MHz": 0.141}, "Pa": {"Vzz_1e21_V_per_m2": null}, "S1": {"Vzz_1e21_V_per_m2": 3.54, "asymmetry": 0.39, "Vzz_axis": "towards a neighbouring Cr", "isotope": "33S", "quadrupole_coupling_size_MHz": 5.94, "highest_NQR_line_MHz": 3.05}, "S2": {"Vzz_1e21_V_per_m2": 3.54, "asymmetry": 0.37, "Vzz_axis": "towards a neighbouring Cr", "isotope": "33S", "quadrupole_coupling_size_MHz": 5.94, "highest_NQR_line_MHz": 3.04}, "S3": {"Vzz_1e21_V_per_m2": 3.48, "asymmetry": 0.27, "Vzz_axis": "towards a neighbouring Cr", "isotope": "33S", "quadrupole_coupling_size_MHz": 5.84, "highest_NQR_line_MHz": 2.96}}}, "structure": {"cell": {"a": 7.053, "b": 7.015, "c": 12.171, "beta": 125.25}, "sites": [["Ba", "4e", 0.2435, 0.0269, 0.7485], ["Cr", "2a", 0, 0, 0], ["Pa", "2d", 0.5, 0, 0.5], ["S", "4e", 0.1871, 0.2332, 0.4732], ["S", "4e", 0.2389, 0.714, 0.4731], ["S", "4e", 0.292, 0.0017, 0.2401]], "relaxed_in": "r²SCAN", "starting_structure": "a calculated one from the Alexandria database"}, "ground_state": {"method": "r²SCAN", "program": "dft", "energy_above_hull_meV_per_atom": 0, "magnetic_order": "antiferromagnetic"}, "notes_on_the_results": {"notes": ["In 10²¹ V/m², Vzz comes out as +1.24 (asymmetry 0.92) at Pa. That isn't given as a value, since the f shell may be partly filled, and this calculation can't be relied on for which of its orbitals are filled.", "By Löwdin's projections, S1's p orbital along the axis of Vzz holds 1.47 electrons, and the two across it 1.58 each on average; S2's p orbital along the axis of Vzz holds 1.47 electrons, and the two across it 1.59 each on average; S3's p orbital along the axis of Vzz holds 1.47 electrons, and the two across it 1.58 each on average. These counts move charge from anions to cations, so they compare only between sites with like neighbours, and to about 0.03 electron. In our tests an imbalance of under 0.2 electron followed the gradient poorly.", "Where the asymmetry is near 1, Vzz's sign and axis say little.", "The remaining notes are on the crystal's structure and ground state.", "Without a U, the gap in r²SCAN of a compound with moments on an open d shell can be several times too narrow."]}, "run_times": {"this_property": ["r²SCAN single point with electric field gradients (20 atoms, 90 k-points, spin-polarised): 61 s on 16 vCPUs (AMD EPYC).", "r²SCAN single point (20 atoms, 90 k-points, spin-polarised): 49 s on 16 vCPUs (AMD EPYC).", "Together these used 29 vCPU-minutes."]}}